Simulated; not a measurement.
{"material": "amorphous Sc₀.₈Hf₀.₂O₁.₆ on 4H-SiC", "family": "amorphous insulators on GaN and silicon carbide", "design": {"channel": "4H-SiC", "host": "Sc", "guest": "Hf", "share": 0.2, "nitrogen": 0}, "what": "one cell of amorphous Sc₀.₈Hf₀.₂O₁.₆", "formula": "Hf8Sc32O64", "method": "Quenched from the melt with the learned potential PET-MAD, which also gave the vibrations, and relaxed with its cell in r²SCAN (our DFT code). The gap with vibrations is from one snapshot, so its difference from the gap at rest is noisy. A gap is at Γ. It passes over one filled level for every 20 anions, and up to as many empty ones that are spread over fewer than ten atoms. Our DFT code is version 0.2.0, and VASP is version 6.6.1, in our patched build r10. PET-MAD gives forces in two ways, as the gradient of its energy and by a quicker direct prediction, which needn't agree with it. This cell was quenched with the gradient, and the glasses in the method's own check against measurements with the direct forces. The optical permittivity is from r²SCAN in VASP.", "check_against_measurements": {"summary": "Barriers for holes were compared with 18 photoemission values from three groups, mostly of simple oxides on GaN. A change of insulator within one group's values was 0.63 eV off, against 1.03 eV for predicting no change, but among the metal oxides alone it was hardly better than predicting no change. Barriers for electrons failed the same check (1.6 eV off, no better than no change), and oxynitrides, the interface's own dipole and the other properties are unchecked.", "properties": {"barrier for holes": {"bar": "missed, with an error in a change of 0.63 eV, where 0.5 was allowed and predicting no change gives 1.03", "least_change_taken_as_resolved": "0.65 eV"}}, "failed": {"barrier for electrons": "an error in a change of 1.63 eV, against a bar of 0.50 and 1.60 for predicting no change"}}, "known_limit": "Against 12 measured cases on GaN and SiC, ten of this method's conduction edges were within about 0.8 eV, as often high as low. MgO's was about 3 eV too low, and that of an oxide of Al and Ti 1.5 eV too high. So a change in the barrier for electrons between insulators was no better than predicting none.", "caveats": ["By our own rule, a cell is partly crystallised if its cations' strongest Bragg peak is over half a perfect crystal's. Glassy ones have 0.15 to 0.4 of it, and some lie between.", "The hybrid's gaps of these glasses can miss those of real films by about 2 eV either way. Silica's is 9.9 eV against a measured 8.9 (Afanas'ev and Stesmans, 2000), and MgO's barriers on GaN are 2.3 eV for holes and 0.1 for electrons, against a measured 1.2 and 2.8 (Supardan and colleagues, 2019)."], "quench_ps": 13.8, "partly_crystallised": false, "density_g_cm3": 5.056, "optical_permittivity_zz": 4.24, "gap_ev": {"r2scan": 4.421, "hse06": 5.591, "dielectric_dependent_pbe0": 6.216, "dielectric_dependent_pbe0_with_vibrations": 5.648}, "cations": {"Hf": {"anions_around": 6.125, "median_bond_angstrom": 2.093}, "Sc": {"anions_around": 5.938, "median_bond_angstrom": 2.124}}, "largest_force_left_ev_angstrom": 0.057, "structure_from_learned_potential": {"lattice_angstrom": [[10.838, 0.0, 0.0], [0.0, 10.838, 0.0], [0.0, 0.0, 10.838]], "sites_fractional": [["O", 0.0548, 0.0037, 0.4408], ["O", 0.9646, 0.7163, 0.234], ["O", 0.2633, 0.1886, 0.0732], ["O", 0.6549, 0.2698, 0.6185], ["O", 0.7525, 0.7213, 0.9363], ["O", 0.677, 0.1078, 0.2784], ["Sc", 0.5614, 0.3986, 0.7097], ["Sc", 0.8793, 0.6399, 0.0734], ["Sc", 0.0878, 0.138, 0.0156], ["O", 0.0993, 0.514, 0.1574], ["Sc", 0.3117, 0.2252, 0.2555], ["O", 0.6857, 0.9473, 0.0288], ["O", 0.1028, 0.3974, 0.7994], ["Sc", 0.107, 0.4527, 0.9841], ["Sc", 0.6939, 0.5262, 0.2515], ["O", 0.9115, 0.3203, 0.6142], ["Sc", 0.5964, 0.779, 0.0739], ["Sc", 0.1963, 0.4032, 0.4703], ["O", 0.7692, 0.5811, 0.6386], ["O", 0.9746, 0.0877, 0.6649], ["Hf", 0.8864, 0.4557, 0.7415], ["Sc", 0.0095, 0.1763, 0.4751], ["Sc", 0.3884, 0.715, 0.2792], ["O", 0.7798, 0.0716, 0.5333], ["O", 0.9301, 0.5215, 0.9297], ["O", 0.5313, 0.7985, 0.8993], ["Sc", 0.2781, 0.4662, 0.7701], ["O", 0.2035, 0.799, 0.2339], ["O", 0.141, 0.019, 0.1452], ["O", 0.635, 0.8508, 0.4152], ["Hf", 0.7055, 0.2121, 0.4337], ["O", 0.8783, 0.2792, 0.8417], ["O", 0.2908, 0.399, 0.9544], ["O", 0.747, 0.2255, 0.073], ["Sc", 0.8075, 0.8028, 0.3299], ["O", 0.6208, 0.7758, 0.6573], ["Hf", 0.8353, 0.8944, 0.9025], ["O", 0.3248, 0.0437, 0.3207], ["O", 0.5419, 0.6147, 0.3373], ["Hf", 0.9941, 0.3748, 0.248], ["O", 0.7815, 0.6112, 0.3985], ["O", 0.5154, 0.2884, 0.9676], ["O", 0.4073, 0.0429, 0.933], ["Sc", 0.3944, 0.1577, 0.5769], ["Sc", 0.79, 0.0626, 0.1349], ["Sc", 0.0515, 0.7189, 0.8102], ["Hf", 0.0382, 0.8707, 0.1464], ["O", 0.4312, 0.6513, 0.078], ["O", 0.4876, 0.0237, 0.7005], ["O", 0.4673, 0.1231, 0.1727], ["Sc", 0.937, 0.6312, 0.5157], ["O", 0.5324, 0.5123, 0.5625], ["Sc", 0.3266, 0.9899, 0.1044], ["Sc", 0.0701, 0.232, 0.7329], ["O", 0.3545, 0.7781, 0.7327], ["O", 0.634, 0.459, 0.0853], ["O", 0.1996, 0.6124, 0.8793], ["O", 0.3618, 0.2999, 0.44], ["O", 0.2589, 0.8639, 0.9608], ["O", 0.8897, 0.941, 0.2349], ["O", 0.7062, 0.4579, 0.8249], ["O", 0.1826, 0.1294, 0.8458], ["Sc", 0.9877, 0.9125, 0.5944], ["Hf", 0.3564, 0.2219, 0.913], ["O", 0.9115, 0.832, 0.7545], ["O", 0.3567, 0.7968, 0.4448], ["O", 0.4656, 0.5486, 0.8341], ["Sc", 0.7922, 0.378, 0.9909], ["O", 0.2942, 0.5558, 0.3485], ["Hf", 0.6391, 0.659, 0.5121], ["Sc", 0.5831, 0.2643, 0.1559], ["O", 0.105, 0.7309, 0.4724], ["Sc", 0.4564, 0.4496, 0.3816], ["O", 0.422, 0.3743, 0.2007], ["O", 0.0039, 0.5935, 0.6848], ["O", 0.1355, 0.2749, 0.3246], ["O", 0.4686, 0.8674, 0.1849], ["Sc", 0.5183, 0.0031, 0.3107], ["O", 0.5405, 0.0962, 0.4733], ["O", 0.9851, 0.7791, 0.99], ["Sc", 0.6333, 0.954, 0.5802], ["O", 0.2585, 0.5262, 0.6003], ["Sc", 0.6433, 0.654, 0.7997], ["O", 0.3895, 0.2983, 0.7306], ["O", 0.8519, 0.471, 0.1654], ["O", 0.8685, 0.8039, 0.5036], ["O", 0.936, 0.0173, 0.0049], ["O", 0.1381, 0.8381, 0.6931], ["Sc", 0.4562, 0.4668, 0.0305], ["Sc", 0.2602, 0.7105, 0.5803], ["Sc", 0.5618, 0.9807, 0.8631], ["Sc", 0.8055, 0.1707, 0.7025], ["O", 0.2742, 0.0217, 0.5837], ["Hf", 0.3543, 0.7185, 0.9095], ["O", 0.6286, 0.3604, 0.3361], ["O", 0.7279, 0.7034, 0.1767], ["O", 0.1514, 0.258, 0.5724], ["O", 0.0186, 0.2994, 0.0719], ["Sc", 0.2224, 0.9311, 0.4151], ["Sc", 0.1252, 0.6354, 0.3022], ["O", 0.7325, 0.0109, 0.7875], ["Sc", 0.2825, 0.951, 0.7562], ["O", 0.8802, 0.2554, 0.3554], ["O", 0.0336, 0.4929, 0.4011]]}, "structure_after_r2scan": {"lattice_angstrom": [[11.238, 0.221, -0.049], [0.221, 10.834, -0.398], [-0.049, -0.398, 10.514]], "sites_fractional": [["O", 0.0569, 0.985, 0.4381], ["O", 0.9651, 0.7329, 0.2498], ["O", 0.2824, 0.1677, 0.0701], ["O", 0.6495, 0.2595, 0.6637], ["O", 0.7746, 0.7467, 0.944], ["O", 0.6839, 0.1427, 0.2888], ["Sc", 0.5535, 0.3924, 0.7565], ["Sc", 0.8998, 0.6447, 0.082], ["Sc", 0.1044, 0.1373, 0.0369], ["O", 0.0691, 0.5368, 0.1375], ["Sc", 0.3213, 0.2269, 0.2626], ["O", 0.7186, 0.9628, 0.0584], ["O", 0.0906, 0.3674, 0.7708], ["Sc", 0.099, 0.4441, 0.9688], ["Sc", 0.6846, 0.5408, 0.2451], ["O", 0.8612, 0.3137, 0.5737], ["Sc", 0.6245, 0.8172, 0.0736], ["Sc", 0.1775, 0.3998, 0.4606], ["O", 0.7835, 0.5728, 0.6468], ["O", 0.9826, 0.0889, 0.6657], ["Hf", 0.9105, 0.4355, 0.7224], ["Sc", 0.9643, 0.1489, 0.4636], ["Sc", 0.3851, 0.7199, 0.2832], ["O", 0.7873, 0.0913, 0.5209], ["O", 0.9411, 0.5433, 0.906], ["O", 0.5395, 0.7598, 0.9074], ["Sc", 0.2654, 0.4489, 0.7626], ["O", 0.2, 0.7995, 0.2501], ["O", 0.1646, 0.0198, 0.1747], ["O", 0.6505, 0.8944, 0.3918], ["Hf", 0.6921, 0.2505, 0.4699], ["O", 0.8577, 0.3032, 0.8363], ["O", 0.2729, 0.3776, 0.9558], ["O", 0.7359, 0.2306, 0.0644], ["Sc", 0.8077, 0.8153, 0.3296], ["O", 0.6281, 0.769, 0.6564], ["Hf", 0.8449, 0.9165, 0.9145], ["O", 0.35, 0.0637, 0.3705], ["O", 0.5345, 0.6209, 0.3593], ["Hf", 0.9927, 0.3804, 0.2323], ["O", 0.7775, 0.6193, 0.4018], ["O", 0.5046, 0.2964, 0.9236], ["O", 0.411, 0.019, 0.8838], ["Sc", 0.3967, 0.1369, 0.5608], ["Sc", 0.8183, 0.1026, 0.1671], ["Sc", 0.0406, 0.6979, 0.8223], ["Hf", 0.0411, 0.8883, 0.1724], ["O", 0.3919, 0.6349, 0.0889], ["O", 0.5206, 0.0027, 0.6247], ["O", 0.4758, 0.1212, 0.1701], ["Sc", 0.9321, 0.6354, 0.5143], ["O", 0.542, 0.4911, 0.5822], ["Sc", 0.344, 0.9833, 0.0941], ["Sc", 0.133, 0.1852, 0.6911], ["O", 0.3675, 0.7865, 0.736], ["O", 0.6099, 0.4492, 0.0952], ["O", 0.1977, 0.6044, 0.8748], ["O", 0.3422, 0.315, 0.4453], ["O", 0.2674, 0.8576, 0.9686], ["O", 0.8911, 0.9583, 0.2576], ["O", 0.6812, 0.4843, 0.8491], ["O", 0.1767, 0.1093, 0.8606], ["Sc", 0.0062, 0.8971, 0.6005], ["Hf", 0.3579, 0.2032, 0.9029], ["O", 0.925, 0.8282, 0.7633], ["O", 0.3399, 0.8051, 0.4576], ["O", 0.4233, 0.5218, 0.839], ["Sc", 0.7665, 0.3839, 0.9902], ["O", 0.2909, 0.5713, 0.3538], ["Hf", 0.6422, 0.6237, 0.5263], ["Sc", 0.5906, 0.266, 0.1746], ["O", 0.0896, 0.7312, 0.4852], ["Sc", 0.4418, 0.4561, 0.3997], ["O", 0.4244, 0.3689, 0.2133], ["O", 0.0132, 0.5747, 0.6671], ["O", 0.1594, 0.3184, 0.2747], ["O", 0.4698, 0.8711, 0.186], ["Sc", 0.5383, 0.0278, 0.3178], ["O", 0.5365, 0.1733, 0.4573], ["O", 0.9966, 0.7877, 0.0087], ["Sc", 0.695, 0.9408, 0.573], ["O", 0.2598, 0.5215, 0.5975], ["Sc", 0.688, 0.6582, 0.8097], ["O", 0.3336, 0.2607, 0.7181], ["O", 0.8414, 0.4757, 0.152], ["O", 0.8557, 0.825, 0.5189], ["O", 0.956, 0.0288, 0.0279], ["O", 0.1412, 0.8149, 0.7117], ["Sc", 0.4329, 0.4538, 0.0413], ["Sc", 0.2519, 0.7054, 0.5784], ["Sc", 0.5096, 0.8935, 0.7642], ["Sc", 0.8078, 0.1659, 0.7154], ["O", 0.25, 0.0321, 0.6157], ["Hf", 0.3569, 0.6955, 0.9145], ["O", 0.6383, 0.387, 0.3496], ["O", 0.7292, 0.7082, 0.1765], ["O", 0.1054, 0.2506, 0.5199], ["O", 0.0229, 0.3031, 0.051], ["Sc", 0.2286, 0.9448, 0.412], ["Sc", 0.1234, 0.6408, 0.3005], ["O", 0.7485, 0.0032, 0.7782], ["Sc", 0.2493, 0.9395, 0.7902], ["O", 0.9151, 0.2305, 0.2953], ["O", 0.0244, 0.5017, 0.3915]]}, "run_times": ["r²SCAN and HSE06 on the channel's crystal in our DFT code (8 atoms): 8 s on 16 vCPUs (Intel Xeon).", "melt and quench of the insulator on the channel with PET-MAD, 10 runs (284 atoms): 806 to 1,730 s each on 16 vCPUs (AMD EPYC, Intel Xeon).", "r²SCAN relaxation of the stack in our DFT code, 10 runs (380 atoms): 198 to 506 s each on 16 vCPUs (AMD EPYC, Intel Xeon).", "melt, quench and vibrations of the glass with PET-MAD, on its energy's gradient, 6 runs (104 atoms): 3,239 to 3,490 s each on 4 vCPUs (AMD EPYC).", "r²SCAN relaxation of the glass in our DFT code, 6 runs (104 atoms): 71 to 275 s each on 16 vCPUs (AMD EPYC, Intel Xeon).", "levels of the glass in our DFT code, once with HSE06 and twice with dielectric-dependent PBE0, 6 runs (104 atoms): 280 to 722 s each on 16 vCPUs (AMD EPYC, Intel Xeon)."]}